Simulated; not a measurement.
{"formula": "Mg2FeRuO6", "space_group": "R3", "property": "magnetic ground state among collinear orders", "method": {"name": "r²SCAN+U (U = 2.5 eV on Fe)", "program": "dft", "known_error": "On oxides and halides with a U in our tests, it told rightly whether a magnet has a net moment or is an antiferromagnet in 158 of 184, missed measured ordered moments by 0.3 μB on average, and gave an order to 10 of 11 that really have none. Its competing phases and elements may have used one too. Put on one zero, their energies agreed within 0.13 meV per atom in nine of ten, but about one magnetic run in fifty ended in another state."}, "notes": ["The moments are spins alone, and a site's is that within a sphere whose radius is about 0.4 of its atom's shortest bond. That holds only a third to three quarters of a 4d or 5d ion's spin.", "A label such as O1 counts that element's sites, in the structure's order."], "caution": "Some of these results are doubtful; see the notes after them.", "structure": {"cell": {"a": 5.091, "c": 13.684}, "sites": [["Mg", "3a", 0, 0, 0], ["Mg", "3a", 0, 0, 0.4977], ["Fe", "3a", 0, 0, 0.2115], ["Ru", "3a", 0, 0, 0.7031], ["O", "9b", 0.0395, 0.3448, 0.772], ["O", "9b", 0.0416, 0.6826, 0.2743]], "relaxed_in": "r²SCAN+U (U = 2.5 eV on Fe)", "starting_structure": "a calculated one from the Alexandria database"}, "values": {"magnetic_order": "ferrimagnetic", "kind_of_order_is_decided_in_this_method": true, "net_moment_μB_per_formula_unit": 2.0, "magnetisation_T": 0.23, "site_moments_μB": {"Fe": 3.85, "Ru": -1.46, "O1": -0.11, "O2": 0.06}, "list_of_orders": [{"order": "the ground state's order (spins opposed in all of the Fe–Ru pairs at 3.66 Å and all at 3.81 Å)", "energy_meV_per_magnetic_atom": -176}, {"order": "spins opposed in 2/3 of the Fe–Ru pairs at 3.66 Å and 2/3 at 3.81 Å", "energy_meV_per_magnetic_atom": -127}, {"order": "spins opposed in all of the Fe–Ru pairs at 3.66 Å and none at 3.81 Å", "energy_meV_per_magnetic_atom": -107}, {"order": "spins opposed in 2/3 of the Fe–Ru pairs at 3.66 Å and 1/3 at 3.81 Å", "energy_meV_per_magnetic_atom": -105}, {"order": "parallel spins", "energy_meV_per_magnetic_atom": 0}]}, "ground_state": {"method": "r²SCAN+U", "program": "dft", "energy_above_hull_meV_per_atom": 6}, "notes_on_the_results": {"notes": ["By their coarse meshes of k-points, the list's energies can be several meV off.", "Spins are opposed in all of the Fe–Ru pairs at 3.65 Å and in all at 3.79 Å.", "This is the lowest state found from nine collinear starts. The list's distances and energies, per Fe or Ru atom, are from rougher runs with fewer k-points, on the structure relaxed from parallel spins. With the two compared states relaxed and with the full k-points, this state lies 183 meV per Fe or Ru atom below parallel spins. The list leaves out further states, from −102 up.", "The crystal has moments on Ru, which has no U, and in our tests on such compounds the gap in r²SCAN+U was typically a third of HSE06's.", "The ground state leaves out spin–orbit coupling, which is strong on Ru, and can change or remove the moments, and with them the order and any gap."]}}